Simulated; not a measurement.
{"series": "Knocking atoms off bare TiN(100), then modified (N replaced by O: 6 in the cell, or 8.4 per nm²), along the normal", "what_changes": "the kicked atoms", "about": "These values are gathered from the members' own records, and the series may have further members that aren't given here. A pair of members is compared in the methods that have both. The methods disagree on it if two put it in opposite orders, each by more than any stated margin, and it's otherwise too close to tell if one is within that margin. Signs are counted likewise. A percentage is null where the mean size is within the margin. Agreement between methods doesn't show that they're right.", "quantities": [{"quantity": "the least kick that takes it off, in eV", "methods_and_checks": ["Molecular dynamics in r²SCAN in VASP, on few k-points, with each threshold found to within 3%. Where surfaces are compared, each has one site, chosen for its few bonds to the host, and beside a foreign atom if any is. It needn't be the easiest site. A group's atoms all get the same velocity, and the threshold for a recoil of just one of them could be quite different. A sample was searched again in other functionals. Three thresholds in r²SCAN were checked against electron-beam damage. A threshold's largest part is the energy to free an atom, which was checked by 24 elements' cohesive energies, without zero-point or spin–orbit terms. In r²SCAN those are a mean of 0.36 eV (6%) off, and the differences between elements 0.51 eV (25%), of which 94% have the right sign. The three thresholds meet the marks that were set beforehand, and those differences miss theirs, of 20%. Neither check has a surface of this sort, so it's unchecked."], "members": [{"member": "O from atom 44, with 5 bonds to Ti", "r²SCAN": 9.3}, {"member": "Ti from atom 40, with 5 bonds to N and O", "r²SCAN": 6.6}, {"member": "TiO from atom 40, with 8 bonds to N, O and Ti", "r²SCAN": 10.0}, {"member": "TiO₃ from atom 40, with 14 bonds to N and Ti", "note": "TiO₂ leaves.", "r²SCAN": 22.8}]}, {"quantity": "the frozen removal energy, in eV", "methods_and_checks": ["In VASP, on few k-points. The energy to take the kicked atoms far away with every atom frozen, theirs and the slab's, as single points on the r²SCAN structure. The slab and the free atoms are each neutral, and each the lowest that a few starting spins led to. The other methods start from r²SCAN's electronic states, and only rVV10 has long-range dispersion. Nothing relaxes, so it's more than a desorption energy. It can't be measured."], "members": [{"member": "O from atom 44, with 5 bonds to Ti", "r²SCAN": 8.44, "r²SCAN+rVV10": 8.56, "PBEsol": 8.89, "RPBE": 7.74}, {"member": "Ti from atom 40, with 5 bonds to N and O", "r²SCAN": 6.93, "r²SCAN+rVV10": 7.26, "PBEsol": 8.44, "RPBE": 6.5}, {"member": "TiO from atom 40, with 8 bonds to N, O and Ti", "r²SCAN": 10.75, "r²SCAN+rVV10": 11.17, "PBEsol": 11.63, "RPBE": 9.19}, {"member": "TiO₃ from atom 40, with 14 bonds to N and Ti", "r²SCAN": 20.97, "r²SCAN+rVV10": 21.57, "PBEsol": 21.55, "RPBE": 17.98}], "agreement": {"margin": 0.1, "all methods": {"on_each_member's_sign": {"agree": 4, "disagree": 0}, "on_each_pair's_order": {"agree": 6, "disagree": 0}}, "r²SCAN+rVV10 against r²SCAN": {"on_each_member's_sign": {"agree": 4, "disagree": 0}, "on_each_pair's_order": {"agree": 6, "disagree": 0}, "mean_difference": 0.368, "mean_absolute_difference_as_percent_of_the_mean_size": 3.1, "mean_absolute_difference_in_changes_between_members_as_percent_of_their_mean_size": 3.4}, "PBEsol against r²SCAN": {"on_each_member's_sign": {"agree": 4, "disagree": 0}, "on_each_pair's_order": {"agree": 6, "disagree": 0}, "mean_difference": 0.855, "mean_absolute_difference_as_percent_of_the_mean_size": 7.3, "mean_absolute_difference_in_changes_between_members_as_percent_of_their_mean_size": 7.8}, "RPBE against r²SCAN": {"on_each_member's_sign": {"agree": 4, "disagree": 0}, "on_each_pair's_order": {"agree": 6, "disagree": 0}, "mean_difference": -1.42, "mean_absolute_difference_as_percent_of_the_mean_size": 12.1, "mean_absolute_difference_in_changes_between_members_as_percent_of_their_mean_size": 19.2}}}]}